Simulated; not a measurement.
{"formula": "Ag2CdSnTe2Se2", "space_group": "Fmm2", "property": "Seebeck coefficient against doping and temperature", "of": {"carriers": "holes"}, "method": {"name": "Boltzmann equation at a constant relaxation time, on HSE06's bands with spin–orbit coupling, as our own script fitted them to its levels and r²SCAN's", "program": "The DFT code and BoltzTraP2 26.3.1", "known_error": "In our tests on five undoped semimetals at 300 K, it had the wrong sign in two, and missed the measured coefficients by 8 to 79 μV/K, while it gave another, Fe₂VAl, a false gap of about 1 eV. In later tests with the DFT code on ScAs and WSi₂, whose bands overlap by over 1 eV, it had the right signs, and missed their small coefficients by up to 7 μV/K. In our tests on 16 doped crystals with gaps under 1 eV in r²SCAN, it missed 66 measured coefficients by 20 μV/K in the median, and nine in ten by under 70."}, "notes": ["BoltzTraP2 interpolated the bands from 263 k-points that symmetry leaves distinct, and misses further points near the edges by about 3 meV.", "The undoped values hang on the gap, and the coefficient above all on the assumption that electrons and holes have the same relaxation time. At 300 K they hold only for a perfect crystal, since a real one's defects can outnumber so few carriers.", "Each mass is that of one parabolic band with as many holes and the same conductivity or Seebeck coefficient. Those are of the holes alone, and count the undoped crystal's own among them.", "The values without an axis are for grains of all orientations side by side.", "While one sign of carrier conducts, the coefficient depends on how the relaxation time changes with energy, and not on its length. The second set of values has scattering in proportion to the density of states, which in doped crystals missed measurements by more, nearly always falling short, and sometimes had the wrong sign.", "Doping only moves the Fermi level in the static crystal's bands, which is crude at 10²¹ per cm³. Phonon drag and polarons are left out, and whether the crystal can be so doped or so heated isn't calculated.", "The remaining notes are on the crystal's structure and ground state.", "r²SCAN+rVV10 puts Cu's and Ag's filled d levels too high, so such a compound's gap is typically 0.6 to 1.1 eV too narrow, and can close."], "caution": "Some of these results are doubtful; see the notes after them.", "values": {"net_doping_per_cm3": [1e+18, 1e+19, 1e+20, 1e+21], "seebeck_coefficient_microvolt_per_K": {"300 K": [381, 208, 98, 51], "600 K": [325, 346, 191, 86], "900 K": [-69, 317, 256, 113]}, "seebeck_coefficient_with_scattering_by_density_of_states_microvolt_per_K": {"300 K": [271, 102, 28, 31], "600 K": [-257, 177, 71, 40], "900 K": [-209, -186, 98, 55]}, "seebeck_coefficient_by_axis_microvolt_per_K": {"a": {"300 K": [382, 207, 98, 53], "600 K": [414, 349, 193, 88], "900 K": [80, 375, 260, 113]}, "b": {"300 K": [342, 175, 94, 57], "600 K": [-84, 315, 189, 109], "900 K": [-269, 14, 265, 152]}, "c": {"300 K": [394, 223, 100, 36], "600 K": [220, 343, 180, 68], "900 K": [-172, 226, 237, 96]}}, "conductivity_over_relaxation_time_1e18_per_ohm_m_s": {"300 K": [0.093, 0.83, 6.1, 38], "600 K": [0.085, 0.62, 5.3, 37], "900 K": [0.44, 0.59, 4.6, 35]}, "conductivity_over_relaxation_time_by_axis_1e18_per_ohm_m_s": {"a": {"300 K": [0.22, 1.9, 14, 94], "600 K": [0.18, 1.4, 12, 90], "900 K": [0.66, 1.3, 11, 85]}, "b": {"300 K": [0.019, 0.15, 0.85, 5.2], "600 K": [0.026, 0.098, 0.76, 5.5], "900 K": [0.31, 0.15, 0.7, 5.9]}, "c": {"300 K": [0.044, 0.41, 3.4, 16], "600 K": [0.05, 0.32, 2.8, 16], "900 K": [0.35, 0.33, 2.3, 15]}}, "undoped_seebeck_coefficient_microvolt_per_K": {"300 K": -328, "600 K": -182, "900 K": -128}, "undoped_seebeck_coefficient_with_scattering_by_density_of_states_microvolt_per_K": {"300 K": -582, "600 K": -294, "900 K": -195}, "undoped_seebeck_coefficient_by_axis_microvolt_per_K": {"a": {"300 K": -144, "600 K": -51, "900 K": -1}, "b": {"300 K": -579, "600 K": -348, "900 K": -271}, "c": {"300 K": -458, "600 K": -264, "900 K": -206}}, "undoped_conductivity_over_relaxation_time_1e18_per_ohm_m_s": {"300 K": 0.00099, "600 K": 0.085, "900 K": 0.49}, "undoped_conductivity_over_relaxation_time_by_axis_1e18_per_ohm_m_s": {"a": {"300 K": 0.0015, "600 K": 0.12, "900 K": 0.68}, "b": {"300 K": 0.00071, "600 K": 0.063, "900 K": 0.38}, "c": {"300 K": 0.00075, "600 K": 0.069, "900 K": 0.41}}, "undoped_carriers_of_each_sign_per_cm3": {"300 K": 2300000000000000.0, "600 K": 2.6e+17, "900 K": 1.9e+18}, "fermi_level_below_the_valence_band_top_eV": {"300 K": [-0.04, 0.03, 0.13, 0.32], "600 K": [-0.17, -0.05, 0.09, 0.31], "900 K": [-0.27, -0.16, 0.03, 0.29]}, "conductivity_mass_in_electron_masses": {"300 K": [0.3, 0.34, 0.46, 0.73], "600 K": [0.44, 0.46, 0.53, 0.76], "900 K": [0.57, 0.57, 0.61, 0.8]}, "seebeck_mass_in_electron_masses": {"300 K": [0.42, 0.48, 0.76, 1.7], "600 K": [0.72, 0.75, 0.95, 1.5], "900 K": [1.0, 1.0, 1.1, 1.4]}, "highest_power_factor_over_relaxation_time_1e10_W_per_m_K2_s": {"300 K": 11, "600 K": 29, "900 K": 47}, "doping_at_that_power_factor_per_cm3": {"300 K": 7e+20, "600 K": 7e+20, "900 K": 7e+20}, "seebeck_coefficient_at_that_power_factor_microvolt_per_K": {"300 K": 61, "600 K": 106, "900 K": 139}, "with_a_coefficient_of_at_least_100_microvolt_per_K": {"highest_power_factor_over_relaxation_time_1e10_W_per_m_K2_s": {"300 K": 5.8}, "doping_at_that_power_factor_per_cm3": {"300 K": 9e+19}, "seebeck_coefficient_at_that_power_factor_microvolt_per_K": {"300 K": 101}}, "gap_of_these_bands_eV": 0.35}, "structure": {"cell": {"a": 8.651, "b": 8.917, "c": 12.577}, "sites": [["Ag", "8b", 0.25, 0.25, 0], ["Cd", "4a", 0, 0, 0.227], ["Sn", "4a", 0, 0, 0.733], ["Te", "8c", 0, 0.2483, 0.8635], ["Se", "8d", 0.2396, 0, 0.6099]], "relaxed_in": "r²SCAN+rVV10", "starting_structure": "a calculated one from the Open Quantum Materials Database"}, "ground_state": {"method": "r²SCAN+rVV10", "program": "dft", "energy_above_hull_meV_per_atom": 49, "magnetic_order": "none"}, "notes_on_the_results": {"notes": ["The bands are r²SCAN's, corrected by a fit to HSE06's own levels at 49 k-points. Near the edges the fit misses a point that is left out of it by about 16 meV, on average.", "The bands have a gap of 0.35 eV, against a gap of 0.02 eV in r²SCAN with spin–orbit coupling. HSE06 was made self-consistent on a thin k-mesh, which can widen a narrow gap by about 0.05 eV.", "Within 0.3 eV of their top, the valence bands have maxima at Γ (one valley) and at the zone-boundary point k = (1, 0, 0) (one valley, 0.21 eV lower). Here k is in the reciprocal axes of the conventional cell. Valleys with a barrier of under 15 meV between them count as one.", "If the real crystal has a gap, even HSE06 may leave it too narrow or closed, since the structure was relaxed without one, which can move the bonds that set it.", "The undoped crystal's own electrons and holes change the coefficient by 10 μV/K or more up to 10¹⁸ per cm³ at 600 K and up to 10¹⁹ at 900 K, and the second set's often at heavier doping and lower temperature too. Those values, of which some even have their sign reversed, hang on the gap, and on giving electrons and holes the same relaxation time.", "The highest power factor is sought among the dopings of 10¹⁷ to 10²¹ per cm³ that give the coefficient the carriers' own sign, and leave the Fermi level within 0.5 eV of the gap. At 300 K its coefficient is under 100 μV/K in size, so the carriers' own conduction of heat would leave a poor thermoelectric."]}, "run_times": {"this_property": ["r²SCAN single point, 2 runs (8 atoms): 10 s (45 k-points) and 53 s (400 k-points) on 4 vCPUs (AMD EPYC).", "r²SCAN single point with band energies, 2 runs (8 atoms, 200 k-points): 23 s (bands at 161 k-points) and 35 s (bands at 504 k-points) on 16 vCPUs (AMD EPYC).", "r²SCAN single point with band energies (8 atoms, 200 k-points, bands at 12 k-points): 30 s on 4 vCPUs (AMD EPYC).", "r²SCAN+SOC single point with band energies, 8 runs (8 atoms, 245 k-points): from 35 s (bands at 4 k-points) to 76 s (bands at 78 k-points) on 16 vCPUs (AMD EPYC), summing to 7.0 min.", "Gaussian-process model of a hybrid's correction to the bands, 4 runs: 1 to 2 s each on 4 vCPUs (AMD EPYC), summing to 5 s.", "HSE06+SOC single point with band energies, 3 runs (8 atoms, 16 k-points, light settings): from 4.6 min (bands at 12 k-points) to 7.9 min (bands at 18 k-points) on 16 vCPUs (AMD EPYC), summing to 19 min.", "BoltzTraP2, band interpolation and Boltzmann transport (8 atoms, 8 bands, 263 irreducible k-points): 8 s on 4 vCPUs (AMD EPYC).", "BoltzTraP2, band interpolation and search for valleys (8 atoms, 8 bands, 263 irreducible k-points): 6 s on 4 vCPUs (AMD EPYC).", "Together these used 7.3 vCPU-hours."]}}